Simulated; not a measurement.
{"formula": "PtAu", "space_group": "R-3m", "property": "Bader charges", "method": {"name": "r²SCAN, with Bader's analysis of the density", "program": "our DFT code", "known_error": "In our tests on over 100 crystals, our DFT code's and VASP's mean charges of an element differed by 0.01 e in the median, and by about 0.3 e at most, in perchlorates, where our DFT code's match a calculation with all the electrons."}, "notes": ["A Bader charge is not an oxidation state: in a salt it's usually smaller, and in an alloy it also counts how the atoms share the space.", "Our own script averages the atoms' charges, and gives any maximum of the density on a bond between two like atoms of a non-metal or metalloid to those atoms.", "Electrons between the atoms, as in an electride, count as an atom's unless the density has a maximum there.", "The values leave out spin–orbit coupling."], "caution": "The crystal's structure or ground state is in some doubt; see the notes after the results.", "structure": {"cell": {"a": 2.823, "c": 14.176}, "sites": [["Pt", "3a", 0, 0, 0], ["Au", "3b", 0, 0, 0.5]], "relaxed_in": "r²SCAN", "starting_structure": "a calculated one from the Materials Project"}, "values": {"mean_charges_e": {"Pt": -0.06, "Au": 0.06}, "mean_basin_volumes_Å3": {"Pt": 16.5, "Au": 16.1}}, "ground_state": {"method": "r²SCAN", "program": "our DFT code", "energy_above_hull_meV_per_atom": 24, "magnetic_order": "none"}, "notes_on_the_results": {"notes": ["The remaining notes are on the crystal's structure and ground state.", "Learned potentials relaxed some other structures of this formula and put them higher, and DFT didn't calculate them, so one may still be lower."]}, "run_times": {"this_property": ["Our DFT code, r²SCAN single point with Bader charges (2 atoms, 6,912 k-points): 10 s on 4 vCPUs (AMD EPYC)."]}}